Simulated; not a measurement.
{"fragment": "CH", "formula": "CH", "face": "Ir(100)", "about": "Part of a network of reactions for the thermal atomic layer deposition of Ir on itself. The slab was cut from the crystal at rev-vdW-DF2's lattice (a = 3.859 Å), and is 7.7 Å thick, with its lowest 60% of atoms held. In rev-vdW-DF2 its surface energy is 22% above that of the lowest face that was tried, (111). In rev-vdW-DF2's tests of this slab with Cl, CO and an adatom, a finer k-mesh than the energies' moved an energy of adsorption by up to 0.009 eV (0.5%), a wider cell (where the site was the same) by 0.02 eV (0.9%), and more held layers by 0.06 eV (3.3%), where the percentages are of those energies' mean size. This face is as it was cut. A real clean Ir(100) takes on a denser, nearly hexagonal top layer, which many adsorbates undo, and which wasn't calculated.", "method": "Plane-wave PAW DFT. rev-vdW-DF2 made the structures and vibrations, from starts that learned potentials proposed, and r²SCAN+rVV10, optB88-vdW and RPBE are single points on those structures. optB88-vdW is close kin to rev-vdW-DF2, so their agreement shows little, and RPBE has no dispersion, so it binds large fragments too weakly. A star marks what is adsorbed. Each fragment is alone in its cell on a clean face, where a film that grows is crowded and rough. Energies are electronic, with no zero-point energy unless they say so. The slab is Ir80, with its lowest 48 atoms held, in a cell of 1.19 nm² by 22.5 Å, with a dipole correction. Its k-mesh is 2×2 shifted for structures and 3×3 shifted for energies, which are extrapolated from a Gaussian smearing of 0.2 eV. Each energy had a search for lower electronic states. rev-vdW-DF2's also tested for a magnet, and the other methods have spin only where it found one. Free molecules and solids were relaxed in rev-vdW-DF2 too, in cells and meshes of their own, and each method has one cutoff for them and the slab. Atoms count as bonded within 1.22 times the sum of their covalent radii plus 0.1 Å, and hollows of different stacking aren't told apart. Wavenumbers are with the slab held still, so by the reduced mass the stretch of a bond to one of its atoms is too low, by up to about half where that atom is much the lighter.", "search": "The learned potential PET-MAD relaxed 32 starts, which were made by docking it at random sites. It then tried 16 changes to the lowest. Another learned potential relaxed 48 more starts. DFT relaxed 2 of the proposed structures.", "known_errors": ["Against 9 binding energies of H, O and small molecules on Ru, Rh and Ir, derived from measurements, the mean absolute error was 0.33 eV (29% of the mean size) in rev-vdW-DF2, 0.49 (43%) in r²SCAN+rVV10, 0.33 (29%) in optB88-vdW and 0.29 (25%) in RPBE. In rev-vdW-DF2, all of them were too strong. RPBE's error is mostly that of NH₃ and two alkanes, which it binds too weakly or not at all. In rev-vdW-DF2, 7 differences between them of over 0.2 eV (0.61 on average) were 25% off, and 100% had the right sign. So rev-vdW-DF2 missed our pass mark (0.2 eV and 25%, with differences under 50% off and 85% right in sign). Trends between faces are barely tested. No measured case had a halogen, a precursor or a large ligand, or was on Mo or a compound.", "A random 75 early fragments were searched again, about three times as hard and from another seed. In rev-vdW-DF2 that found a state over 0.1 eV lower (3% of a mean formation energy) in 6 of them, by at most 0.8 eV. The larger ones among them had had about 50 to 65 starts on PET-MAD, where later ones have 112."], "formation_energy_eV": {"reaction": "CH4(g) → CH* + 1.5 H2(g)", "rev-vdW-DF2": 0.16, "r²SCAN+rVV10": 0.13, "optB88-vdW": 0.27, "RPBE": 0.57, "range": "0.44 eV, 156% of their mean size (0.14 eV without RPBE)", "signs": "agree"}, "in_rev-vdW-DF2": {"bonded": "C to 4 Ir", "bonds_to_the_slab_Å": {"C1–Ir(s)": [2.15, 2.15, 2.15, 2.15]}, "own_bonds_Å": {"C1–H2": 1.1}, "bader_charge_e": -0.41, "bader_charges_e": {"C1": -0.51, "H2": 0.09}, "work_function_eV": {"clean": 5.81, "with_it": 5.64}, "d_band_centre_of_the_bonded_atoms_when_clean_eV": -2.02, "largest_move_of_a_slab_atom_Å": 0.06, "wavenumbers_cm-1": "362 363 500 796 797 2961", "structure_Å": "C1 0.00 0.00 1.05; H2 0.00 0.00 2.15; Ir(s) -1.35 1.35 0.05; Ir(s) -1.35 -1.35 0.05; Ir(s) 1.35 1.35 0.05; Ir(s) 1.35 -1.35 0.05"}, "run_times": ["a search for a fragment's poses with the learned potential PET-MAD (82 atoms): 129 s on 16 vCPUs (AMD EPYC).", "relaxations with a learned potential, and not DFT (82 atoms): 4 s on one shared H100.", "rev-vdW-DF2 relaxation of a slab, 3 runs (80 to 82 atoms): 58 to 248 s each on 16 vCPUs (AMD EPYC, Intel Xeon).", "rev-vdW-DF2 single point on a slab, with a search for lower electronic states, 3 runs (80 to 82 atoms): 42 to 991 s each on 16 vCPUs (AMD EPYC, Intel Xeon).", "r²SCAN+rVV10 single point on a slab, with a search for lower electronic states, 2 runs (80 to 82 atoms): 184 to 193 s each on 16 vCPUs (AMD EPYC).", "optB88-vdW single point on a slab, with a search for lower electronic states, 2 runs (80 to 82 atoms): 62 to 99 s each on 16 vCPUs (AMD EPYC, Intel Xeon).", "RPBE single point on a slab, with a search for lower electronic states, 2 runs (80 to 82 atoms): 84 to 103 s each on 16 vCPUs (Intel Xeon).", "rev-vdW-DF2 force constants of an adsorbate by finite differences in the DFT code (82 atoms): 589 s on 16 vCPUs (Intel Xeon)."]}